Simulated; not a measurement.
{"series": "Responses to fields and strains: ZrO2 with 2 La on cation sites and 1 anion vacancy, in a cell of 32 formula units, as a (001) film", "what_changes": "the strain", "about": "These values are gathered from the members' own records, and the series may have further members that aren't given here. A pair of members is compared in the methods that have both. The methods disagree on it if two put it in opposite orders, each by more than any stated margin, and it's otherwise too close to tell if one is within that margin. Signs are counted likewise. A percentage is null where the mean size is within the margin. Agreement between methods doesn't show that they're right.", "quantities": [{"quantity": "the polar phase's static permittivity normal to the film", "methods_and_checks": ["DFT, for one domain at 0 K, from structures that the learned potential PET-MAD proposed. Each functional has its own relaxations. Against measurements, the static permittivity of stress-free cells in r²SCAN+rVV10 had errors of −31 to +145% (8 values) in HfO2 and its alloys and −11 to +27% (6 values) in ZrO2 and its alloys."], "members": [{"member": "-3%", "r²SCAN+rVV10": 28.7, "r²SCAN": 28.9, "PBEsol": 29.8, "LDA": 30.5}, {"member": "-2%", "r²SCAN+rVV10": 32.2, "r²SCAN": 30.4, "PBEsol": 30.4, "LDA": 29.9}, {"member": "-1%", "r²SCAN+rVV10": 28.9, "r²SCAN": 29.4, "PBEsol": 29.6, "LDA": 28.5}, {"member": "0%", "r²SCAN+rVV10": 28.9, "r²SCAN": 29.8, "PBEsol": 29.8, "LDA": 28.1}, {"member": "1%", "r²SCAN+rVV10": 29.6, "r²SCAN": 30.8, "PBEsol": 30.5, "LDA": 28.4}, {"member": "2%", "r²SCAN+rVV10": 30.8, "r²SCAN": 32.4, "PBEsol": 31.8, "LDA": 29.1}, {"member": "3%", "r²SCAN+rVV10": 32.9, "PBEsol": 34.1, "LDA": 30.5}], "agreement": {"margin": 0.3, "all methods": {"on_each_member's_sign": {"agree": 7, "disagree": 0}, "on_each_pair's_order": {"agree": 10, "disagree": 8, "too_close_to_tell": 3}}, "PBEsol against r²SCAN+rVV10": {"on_each_member's_sign": {"agree": 7, "disagree": 0}, "on_each_pair's_order": {"agree": 16, "disagree": 1, "too_close_to_tell": 4}, "mean_difference": 0.571, "mean_absolute_difference_as_percent_of_the_mean_size": 3.6, "mean_absolute_difference_in_changes_between_members_as_percent_of_their_mean_size": 46.9}, "LDA against r²SCAN+rVV10": {"on_each_member's_sign": {"agree": 7, "disagree": 0}, "on_each_pair's_order": {"agree": 12, "disagree": 3, "too_close_to_tell": 6}, "mean_difference": -1.0, "mean_absolute_difference_as_percent_of_the_mean_size": 5.0, "mean_absolute_difference_in_changes_between_members_as_percent_of_their_mean_size": 82.0}, "r²SCAN against r²SCAN+rVV10": {"on_each_member's_sign": {"agree": 6, "disagree": 0}, "on_each_pair's_order": {"agree": 10, "disagree": 2, "too_close_to_tell": 3}, "mean_difference": 0.433, "mean_absolute_difference_as_percent_of_the_mean_size": 3.5, "mean_absolute_difference_in_changes_between_members_as_percent_of_their_mean_size": 85.4}}}, {"quantity": "the polar phase's e33, in C/m²", "methods_and_checks": ["DFT, for one domain at 0 K, from structures that the learned potential PET-MAD proposed. Each functional has its own relaxations. Signs are for an axis along the polarisation, as counted from the fluorite structure. This quantity wasn't checked against measurements in HfO2 or ZrO2."], "members": [{"member": "-3%", "r²SCAN+rVV10": -0.53, "r²SCAN": -0.23, "PBEsol": -0.48, "LDA": -0.94}, {"member": "-2%", "r²SCAN+rVV10": -0.92, "r²SCAN": -0.81, "PBEsol": -1.05, "LDA": -1.44}, {"member": "-1%", "r²SCAN+rVV10": -1.39, "r²SCAN": -1.18, "PBEsol": -1.32, "LDA": -1.63}, {"member": "0%", "r²SCAN+rVV10": -1.67, "r²SCAN": -1.48, "PBEsol": -1.57, "LDA": -1.83}, {"member": "1%", "r²SCAN+rVV10": -1.95, "r²SCAN": -1.8, "PBEsol": -1.84, "LDA": -2.04}, {"member": "2%", "r²SCAN+rVV10": -2.23, "r²SCAN": -2.16, "PBEsol": -2.14, "LDA": -2.27}, {"member": "3%", "r²SCAN+rVV10": -2.58, "PBEsol": -2.53, "LDA": -2.54}], "agreement": {"margin": 0.015, "all methods": {"on_each_member's_sign": {"agree": 7, "disagree": 0}, "on_each_pair's_order": {"agree": 21, "disagree": 0}}, "PBEsol against r²SCAN+rVV10": {"on_each_member's_sign": {"agree": 7, "disagree": 0}, "on_each_pair's_order": {"agree": 21, "disagree": 0}, "mean_difference": 0.0486, "mean_absolute_difference_as_percent_of_the_mean_size": 5.3, "mean_absolute_difference_in_changes_between_members_as_percent_of_their_mean_size": 9.2}, "LDA against r²SCAN+rVV10": {"on_each_member's_sign": {"agree": 7, "disagree": 0}, "on_each_pair's_order": {"agree": 21, "disagree": 0}, "mean_difference": -0.203, "mean_absolute_difference_as_percent_of_the_mean_size": 13.3, "mean_absolute_difference_in_changes_between_members_as_percent_of_their_mean_size": 27.5}, "r²SCAN against r²SCAN+rVV10": {"on_each_member's_sign": {"agree": 6, "disagree": 0}, "on_each_pair's_order": {"agree": 15, "disagree": 0}, "mean_difference": 0.172, "mean_absolute_difference_as_percent_of_the_mean_size": 11.9, "mean_absolute_difference_in_changes_between_members_as_percent_of_their_mean_size": 12.6}}}, {"quantity": "the polar phase's d33 with its plane clamped, in pm/V", "methods_and_checks": ["DFT, for one domain at 0 K, from structures that the learned potential PET-MAD proposed. Each functional has its own relaxations. Signs are for an axis along the polarisation, as counted from the fluorite structure. This quantity wasn't checked against measurements in HfO2 or ZrO2."], "members": [{"member": "-3%", "r²SCAN+rVV10": -1.44, "r²SCAN": -0.63, "PBEsol": -1.35, "LDA": -2.52}, {"member": "-2%", "r²SCAN+rVV10": -2.61, "r²SCAN": -2.28, "PBEsol": -2.97, "LDA": -3.91}, {"member": "-1%", "r²SCAN+rVV10": -3.94, "r²SCAN": -3.29, "PBEsol": -3.8, "LDA": -4.54}, {"member": "0%", "r²SCAN+rVV10": -4.87, "r²SCAN": -4.28, "PBEsol": -4.69, "LDA": -5.29}, {"member": "1%", "r²SCAN+rVV10": -5.89, "r²SCAN": -5.39, "PBEsol": -5.72, "LDA": -6.16}, {"member": "2%", "note": "Its own record lists a doubt. The polar phase's softest strain has a modulus of 52 GPa in r²SCAN+rVV10, 39 GPa in r²SCAN, 48 GPa in PBEsol and 63 GPa in LDA, so the constants d that involve it are uncertain.", "r²SCAN+rVV10": -7.05, "r²SCAN": -6.83, "PBEsol": -6.95, "LDA": -7.2}, {"member": "3%", "note": "Its own record lists a doubt. The polar phase's softest strain has a modulus of 30 GPa in r²SCAN+rVV10, 25 GPa in PBEsol and 48 GPa in LDA, so the constants d that involve it are uncertain.", "r²SCAN+rVV10": -8.81, "PBEsol": -9.06, "LDA": -8.49}], "agreement": {"margin": 0.05, "all methods": {"on_each_member's_sign": {"agree": 7, "disagree": 0}, "on_each_pair's_order": {"agree": 21, "disagree": 0}}, "PBEsol against r²SCAN+rVV10": {"on_each_member's_sign": {"agree": 7, "disagree": 0}, "on_each_pair's_order": {"agree": 21, "disagree": 0}, "mean_difference": 0.01, "mean_absolute_difference_as_percent_of_the_mean_size": 3.7, "mean_absolute_difference_in_changes_between_members_as_percent_of_their_mean_size": 7.6}, "LDA against r²SCAN+rVV10": {"on_each_member's_sign": {"agree": 7, "disagree": 0}, "on_each_pair's_order": {"agree": 21, "disagree": 0}, "mean_difference": -0.5, "mean_absolute_difference_as_percent_of_the_mean_size": 12.0, "mean_absolute_difference_in_changes_between_members_as_percent_of_their_mean_size": 21.4}, "r²SCAN against r²SCAN+rVV10": {"on_each_member's_sign": {"agree": 6, "disagree": 0}, "on_each_pair's_order": {"agree": 15, "disagree": 0}, "mean_difference": 0.517, "mean_absolute_difference_as_percent_of_the_mean_size": 12.0, "mean_absolute_difference_in_changes_between_members_as_percent_of_their_mean_size": 10.3}}}, {"quantity": "the tetragonal phase's static permittivity normal to the film, with its fourfold axis along the film's normal", "methods_and_checks": ["DFT, for one domain at 0 K, from structures that the learned potential PET-MAD proposed. Each functional has its own relaxations. Against measurements, the static permittivity of stress-free cells in r²SCAN+rVV10 had errors of −31 to +145% (8 values) in HfO2 and its alloys and −11 to +27% (6 values) in ZrO2 and its alloys."], "members": [{"member": "-3%", "r²SCAN+rVV10": 19.8, "r²SCAN": 19.8, "PBEsol": 21.2, "LDA": 21.6}, {"member": "-2%", "note": "In r²SCAN and PBEsol the tetragonal cell has distorted with the cell's own period, and only 53 to 76% of the Hf and Zr that could have eight bonds keep them. That can halve its permittivity. The other methods are in a less distorted form.", "r²SCAN+rVV10": 20.5, "r²SCAN": 20.9, "PBEsol": 22.0, "LDA": 22.0}], "agreement": {"margin": 0.2, "all methods": {"on_each_member's_sign": {"agree": 2, "disagree": 0}, "on_each_pair's_order": {"agree": 1, "disagree": 0}}, "r²SCAN against r²SCAN+rVV10": {"on_each_member's_sign": {"agree": 2, "disagree": 0}, "on_each_pair's_order": {"agree": 1, "disagree": 0}, "mean_difference": 0.2, "mean_absolute_difference_as_percent_of_the_mean_size": 1.0, "mean_absolute_difference_in_changes_between_members_as_percent_of_their_mean_size": 57.1}, "PBEsol against r²SCAN+rVV10": {"on_each_member's_sign": {"agree": 2, "disagree": 0}, "on_each_pair's_order": {"agree": 1, "disagree": 0}, "mean_difference": 1.45, "mean_absolute_difference_as_percent_of_the_mean_size": 7.2, "mean_absolute_difference_in_changes_between_members_as_percent_of_their_mean_size": 14.3}, "LDA against r²SCAN+rVV10": {"on_each_member's_sign": {"agree": 2, "disagree": 0}, "on_each_pair's_order": {"agree": 1, "disagree": 0}, "mean_difference": 1.65, "mean_absolute_difference_as_percent_of_the_mean_size": 8.2, "mean_absolute_difference_in_changes_between_members_as_percent_of_their_mean_size": 42.9}}}, {"quantity": "the monoclinic phase's static permittivity normal to the film, with its long axis (when stress-free) along the film's normal and its twofold axis in the film's plane", "methods_and_checks": ["DFT, for one domain at 0 K, from structures that the learned potential PET-MAD proposed. Each functional has its own relaxations. Against measurements, the static permittivity of stress-free cells in r²SCAN+rVV10 had errors of −31 to +145% (8 values) in HfO2 and its alloys and −11 to +27% (6 values) in ZrO2 and its alloys."], "members": [{"member": "-3%", "r²SCAN+rVV10": 17.5, "r²SCAN": 17.4, "PBEsol": 17.6, "LDA": 16.9}, {"member": "-2%", "r²SCAN+rVV10": 17.3, "r²SCAN": 17.4, "PBEsol": 17.6, "LDA": 16.7}, {"member": "-1%", "r²SCAN+rVV10": 17.3, "r²SCAN": 17.5, "PBEsol": 17.7, "LDA": 16.7}, {"member": "0%", "r²SCAN+rVV10": 17.5, "r²SCAN": 17.8, "PBEsol": 17.9, "LDA": 16.9}, {"member": "1%", "r²SCAN+rVV10": 17.8, "r²SCAN": 18.3, "PBEsol": 18.4, "LDA": 17.2}], "agreement": {"margin": 0.2, "all methods": {"on_each_member's_sign": {"agree": 5, "disagree": 0}, "on_each_pair's_order": {"agree": 4, "disagree": 0, "too_close_to_tell": 6}}, "r²SCAN against r²SCAN+rVV10": {"on_each_member's_sign": {"agree": 5, "disagree": 0}, "on_each_pair's_order": {"agree": 4, "disagree": 0, "too_close_to_tell": 6}, "mean_difference": 0.2, "mean_absolute_difference_as_percent_of_the_mean_size": 1.4, "mean_absolute_difference_in_changes_between_members_as_percent_of_their_mean_size": 116.7}, "PBEsol against r²SCAN+rVV10": {"on_each_member's_sign": {"agree": 5, "disagree": 0}, "on_each_pair's_order": {"agree": 4, "disagree": 0, "too_close_to_tell": 6}, "mean_difference": 0.36, "mean_absolute_difference_as_percent_of_the_mean_size": 2.1, "mean_absolute_difference_in_changes_between_members_as_percent_of_their_mean_size": 91.7}, "LDA against r²SCAN+rVV10": {"on_each_member's_sign": {"agree": 5, "disagree": 0}, "on_each_pair's_order": {"agree": 4, "disagree": 0, "too_close_to_tell": 6}, "mean_difference": -0.6, "mean_absolute_difference_as_percent_of_the_mean_size": 3.4, "mean_absolute_difference_in_changes_between_members_as_percent_of_their_mean_size": 0.0}}}, {"quantity": "the tetragonal phase's static permittivity normal to the film, with its fourfold axis in the film's plane", "methods_and_checks": ["DFT, for one domain at 0 K, from structures that the learned potential PET-MAD proposed. Each functional has its own relaxations. Against measurements, the static permittivity of stress-free cells in r²SCAN+rVV10 had errors of −31 to +145% (8 values) in HfO2 and its alloys and −11 to +27% (6 values) in ZrO2 and its alloys."], "members": [{"member": "-1%", "r²SCAN+rVV10": 61.9, "r²SCAN": 74.0, "PBEsol": 64.8, "LDA": 49.2}, {"member": "0%", "r²SCAN+rVV10": 77.6, "r²SCAN": 95.6, "PBEsol": 75.0, "LDA": 59.7}], "agreement": {"margin": 0.6, "all methods": {"on_each_member's_sign": {"agree": 2, "disagree": 0}, "on_each_pair's_order": {"agree": 1, "disagree": 0}}, "r²SCAN against r²SCAN+rVV10": {"on_each_member's_sign": {"agree": 2, "disagree": 0}, "on_each_pair's_order": {"agree": 1, "disagree": 0}, "mean_difference": 15.1, "mean_absolute_difference_as_percent_of_the_mean_size": 21.6, "mean_absolute_difference_in_changes_between_members_as_percent_of_their_mean_size": 37.6}, "PBEsol against r²SCAN+rVV10": {"on_each_member's_sign": {"agree": 2, "disagree": 0}, "on_each_pair's_order": {"agree": 1, "disagree": 0}, "mean_difference": 0.15, "mean_absolute_difference_as_percent_of_the_mean_size": 3.9, "mean_absolute_difference_in_changes_between_members_as_percent_of_their_mean_size": 35.0}, "LDA against r²SCAN+rVV10": {"on_each_member's_sign": {"agree": 2, "disagree": 0}, "on_each_pair's_order": {"agree": 1, "disagree": 0}, "mean_difference": -15.3, "mean_absolute_difference_as_percent_of_the_mean_size": 21.9, "mean_absolute_difference_in_changes_between_members_as_percent_of_their_mean_size": 33.1}}}, {"quantity": "the monoclinic phase's static permittivity normal to the film, with its long axis (when stress-free) in the film's plane and its twofold axis in the film's plane", "methods_and_checks": ["DFT, for one domain at 0 K, from structures that the learned potential PET-MAD proposed. Each functional has its own relaxations. Against measurements, the static permittivity of stress-free cells in r²SCAN+rVV10 had errors of −31 to +145% (8 values) in HfO2 and its alloys and −11 to +27% (6 values) in ZrO2 and its alloys."], "members": [{"member": "2%", "r²SCAN+rVV10": 23.6, "r²SCAN": 24.0, "PBEsol": 24.6, "LDA": 24.0}, {"member": "3%", "r²SCAN+rVV10": 23.5, "r²SCAN": 23.8, "PBEsol": 24.2, "LDA": 22.9}], "agreement": {"margin": 0.2, "all methods": {"on_each_member's_sign": {"agree": 2, "disagree": 0}, "on_each_pair's_order": {"agree": 0, "disagree": 0, "too_close_to_tell": 1}}, "r²SCAN against r²SCAN+rVV10": {"on_each_member's_sign": {"agree": 2, "disagree": 0}, "on_each_pair's_order": {"agree": 0, "disagree": 0, "too_close_to_tell": 1}, "mean_difference": 0.35, "mean_absolute_difference_as_percent_of_the_mean_size": 1.5, "mean_absolute_difference_in_changes_between_members_as_percent_of_their_mean_size": null}, "PBEsol against r²SCAN+rVV10": {"on_each_member's_sign": {"agree": 2, "disagree": 0}, "on_each_pair's_order": {"agree": 0, "disagree": 0, "too_close_to_tell": 1}, "mean_difference": 0.85, "mean_absolute_difference_as_percent_of_the_mean_size": 3.6, "mean_absolute_difference_in_changes_between_members_as_percent_of_their_mean_size": null}, "LDA against r²SCAN+rVV10": {"on_each_member's_sign": {"agree": 2, "disagree": 0}, "on_each_pair's_order": {"agree": 0, "disagree": 0, "too_close_to_tell": 1}, "mean_difference": -0.1, "mean_absolute_difference_as_percent_of_the_mean_size": 2.1, "mean_absolute_difference_in_changes_between_members_as_percent_of_their_mean_size": null}}}]}